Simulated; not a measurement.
{"title": "Diffusion of Sc through ordered Ti₂CN, by Ti vacancies", "series": ["Guests in ordered Ti₂CN, on the Ti site", "Sc in conducting nitrides, on a metal's site"], "method": "Plane-wave PAW DFT in our DFT code, in a neutral periodic cell of the ideal crystal, of fixed size, at 0 K, with no zero-point energy or spin–orbit coupling. The learned potential PET-OMat-S 1.0 proposed starting structures, and gives none of the values. r²SCAN relaxed them with quicker settings: a 2×2×2 k-mesh, a smearing of 0.2 eV, coarser grids, larger cores for a host's late metals, and plane waves that fade out around 390 eV. r²SCAN's energies are single points at those structures, on a 6×6×6 mesh (interpolated from a coarser one) with that cutoff at 510 eV and a search for lower electronic and magnetic states, and are extrapolated from a smearing of 0.1 eV to none. PBEsol, RPBE and optB86b-vdW gave single points on the coarse mesh, with spin only where r²SCAN has moments and with those structures stretched to each one's own lattice, and take r²SCAN's correction for the mesh.", "search": "The potential found 27 forms and tried 106 paths between them. r²SCAN then made 16 relaxations, screened the saddles that could matter by single points, and made 21 climbing-image elastic bands, from bent starts. No saddle's vibrations were calculated. The search allows one vacancy, within 5.4 Å of the guest, and at most one host atom on a wrong site, so it leaves out clusters of vacancies. This is diffusion through the perfect lattice, while in a real film grain boundaries are often much faster.", "definitions": "The migration barrier is the highest saddle of the lowest path found on which the guest can travel without end, over the defect's lowest form. The pair has to travel as a whole, so the vacancy must also get round the guest, or leave it and come back. A binding energy is positive where the two attract. The activation energies are the highest saddle over the lone guest on its site, with and without the cost of making the vacancy, and hold at low temperature while few guests are paired. But where a vacancy costs less than the binding energy, most guests on these sites are paired in equilibrium, so the one with equilibrium vacancies counts from the pair, and equals the migration barrier. Clusters aren't allowed for. A guest that prefers another sort of site has to pay that difference too. A removed host atom joins its own pure element (hexagonal close-packed Ti; diamond; N₂ gas), so energies for different sites aren't for one equilibrium. A relaxation volume is by how much the defect would swell the crystal at a fixed shape (which the bulk modulus also assumes), and directions are on the conventional cell's three axes.", "known_errors": "Against measurements, the main method's activation energies with equilibrium vacancies, taken at a pure element's chemical potential or midway between the two and not at these records' narrower limits, were 51% off on average (2.25 eV, and at worst 101% too high, for Mo in MoSi₂) for 10 cases in TiC, ZrC, NbC, NiAl, MoSi₂, TiSi₂, CoSi₂ and TiN, and 9 were too high. That misses our mark for the values. The other functionals erred alike. The cell's size and the search's limits explain a part. The rest, which wasn't tested, is probably that real samples are off stoichiometry, and diffuse by clusters of defects or along boundaries. So diffusion in a real film may be many decades faster. The barrier wasn't checked apart from the other terms. In tests, a final mesh 1.6 times as dense moved 9 barriers by 0.01 eV on average (0.4% of their size, and 0.03 eV at most), and 21 vacancies' formation energies by 0.03 eV on average (1.4% of their size, and 0.13 eV at most). Cells of twice the size moved 14 barriers by 0.09 eV on average (3.0% of their size, and 0.39 eV at most), and 12 vacancies' formation energies by 0.07 eV on average (2.3% of their size, and 0.29 eV at most). VASP in our DFT code's place moved 7 barriers by 0.01 eV on average (0.3% of their size, and 0.02 eV at most), and 4 vacancies' formation energies by 0.01 eV on average (0.3% of their size, and 0.02 eV at most). The search can miss a lower path or form. Of 53 routes that a test searched again, twice as hard and with other potentials, 4 ended with a saddle or a resting form over 0.1 eV lower, and 2 with one that much higher, by up to 23% of the barrier. Binding energies are less sure in proportion. The denser mesh moved 7 of them by 0.03 eV on average (9% of their size, and 0.06 eV at most), and the larger cells moved 10 by 0.04 eV (10%, and 0.14 eV at most).", "host": {"name": "ordered Ti₂CN", "structure": "rock salt with C and N in the γ-LiFeO₂ order, as a model of the random alloy", "space_group": "I4_1/amd (141)", "r²SCAN lattice constants, Å": [4.272, 4.272, 8.582], "r²SCAN bulk modulus, GPa": 280, "supercell": "128 sites, at least 12.08 Å from their images", "formation energy, eV per atom": {"r²SCAN": -1.54, "PBEsol": -1.47, "RPBE": -1.24, "optB86b-vdW": -1.49}, "r²SCAN mean Bader charges, e": {"Ti": 1.83, "C": -1.9, "N": -1.76}}, "values": {"migration barrier, eV": {"r²SCAN": 4.53, "PBEsol": 4.62, "RPBE": 4.21, "optB86b-vdW": 4.51}, "vacancy's formation energy, eV": {"against pure Ti": {"r²SCAN": 5.65, "PBEsol": 6.03, "RPBE": 5.2, "optB86b-vdW": 5.8}}, "activation energy with equilibrium vacancies, eV": {"against pure Ti": {"r²SCAN": 10.17, "PBEsol": 10.65, "RPBE": 9.41, "optB86b-vdW": 10.3}}, "binding energy of the lowest pair, eV": {"r²SCAN": 0.0, "PBEsol": 0.0, "RPBE": 0.0, "optB86b-vdW": 0.0}, "activation energy at a fixed concentration of vacancies, eV": {"r²SCAN": 4.52, "PBEsol": 4.62, "RPBE": 4.21, "optB86b-vdW": 4.5}, "r²SCAN binding energy of a pair 5.24 Å apart, eV": -0.01, "the path's highest hop that moves the guest": {"in which": "the guest moves 2.91 Å", "its top over the lowest pair, eV": {"r²SCAN": 4.38, "PBEsol": 4.44, "RPBE": 4.07, "optB86b-vdW": 4.36}}, "directions": "That barrier is for travel in all three dimensions.", "agreement": "r²SCAN, PBEsol, RPBE and optB86b-vdW put the migration barrier from 4.21 to 4.62 eV, a spread of 9% of r²SCAN's value."}, "rates": {"about": "Each is log₁₀ of a rate in s⁻¹, as ν exp(−E/kT) with that functional's energy. ν is 7.3 THz, the frequency in a sine-shaped well of the limiting hop's r²SCAN height, length and mass. That leaves out the entropy and the number of equivalent hops, which can add two or more decades, and an error of 0.1 eV is 0.75 decades at 400 °C.", "one pair's passages over the highest saddle": {"100 °C": {"r²SCAN": -48.3, "PBEsol": -49.6, "RPBE": -44.0, "optB86b-vdW": -48.0}, "400 °C": {"r²SCAN": -21.0, "PBEsol": -21.7, "RPBE": -18.7, "optB86b-vdW": -20.9}, "800 °C": {"r²SCAN": -8.4, "PBEsol": -8.8, "RPBE": -6.9, "optB86b-vdW": -8.3}}}, "the lowest form, in r²SCAN": {"form": "The guest is on a site of Ti, 0.06 Å from its centre. Empty site: Ti (5.2 Å from the guest).", "guest's nearest atoms' distances, Å": {"N": [2.17, 2.18, 2.19], "C": [2.19, 2.2, 2.23]}, "guest's Bader charge, e": 1.74, "guest's Bader volume, Å³": 8.1, "guest's moment, μB": 0.0, "relaxation volume, Å³": 1.9, "atoms around the guest (x y z from it, Å)": "N 0.00 0.00 -2.17; N 2.18 0.01 0.04; C -0.01 -2.19 0.04; N -2.19 0.00 0.03; C 0.00 2.20 0.03; C -0.01 0.01 2.23; Ti 0.00 2.16 -2.11; Ti 2.14 -2.15 0.03; Ti 2.14 2.15 0.01; Ti -2.15 -2.15 0.01; Ti -2.15 0.00 -2.15; Ti -2.15 2.15 0.01; Ti 0.00 -2.14 2.16; Ti 0.04 -2.15 -2.16; Ti 0.00 2.15 2.17; Ti 2.14 -0.04 -2.19; Ti 2.13 0.00 2.20; Ti -2.14 -0.01 2.21"}, "the highest saddle, in r²SCAN": {"on a hop in which": "an atom of Ti moves 2.91 Å", "that atom's nearest atoms' distances, Å": {"N": [1.86, 2.3], "C": [1.88, 2.2]}, "guest's nearest atoms' distances, Å": {"N": [2.17, 2.17, 2.2], "C": [2.21, 2.23, 2.28]}, "guest's Bader charge, e": 1.74, "guest's Bader volume, Å³": 8.2, "guest's moment, μB": 0.0, "relaxation volume, Å³": 7.8, "atoms around the guest (x y z from it, Å)": "N 0.01 0.02 -2.17; N -2.17 0.03 0.02; N 2.20 0.05 0.00; C 0.01 2.21 0.02; C 0.00 0.05 2.23; C 0.09 -2.28 0.10; Ti 2.24 -1.99 -0.08; Ti -2.12 0.01 -2.14; Ti 0.03 -2.20 -2.09; Ti 0.01 2.19 -2.11; Ti -0.10 -2.03 2.26; Ti 2.14 2.16 0.00; Ti -2.12 2.18 0.00; Ti 2.13 0.03 2.19; Ti -2.11 -2.20 0.02; Ti 0.01 2.17 2.15; Ti 2.15 0.05 -2.18; Ti -2.15 0.06 2.20"}, "path": {"about": "Energies here are r²SCAN's with the quicker settings, over form A, which is the lowest with the final ones. These hops can be repeated without end, and each round advances the guest by 4.27 Å along [1 0 0] on average.", "forms": {"A": {"energy, eV": 0.0, "form": "The guest is on a site of Ti, 0.06 Å from its centre. Empty site: Ti (5.2 Å from the guest)."}, "B": {"energy, eV": -0.02, "form": "The guest is on a site of Ti, 0.05 Å from its centre. Empty site: Ti (5.2 Å from the guest)."}, "C": {"energy, eV": 0.12, "form": "The guest is on a site of Ti, 0.05 Å from its centre. Empty site: Ti (4.3 Å from the guest)."}, "D": {"energy, eV": 0.11, "form": "The guest is on a site of Ti, 0.08 Å from its centre. Empty site: Ti (3.0 Å from the guest)."}, "E": {"energy, eV": 0.15, "form": "The guest is on a site of Ti, 0.04 Å from its centre. Empty site: Ti (3.0 Å from the guest)."}, "F": {"energy, eV": 0.05, "form": "The guest is on a site of Ti, 0.11 Å from its centre. Empty site: Ti (2.9 Å from the guest)."}, "G": {"energy, eV": 0.19, "form": "The guest is on a site of Ti, 0.02 Å from its centre. Empty site: Ti (4.3 Å from the guest)."}}, "hops": [{"from": "B", "to": "C", "in which": "an atom of Ti moves 2.91 Å", "top, eV": 4.46}, {"from": "C", "to": "B", "in which": "an atom of Ti moves 2.91 Å", "top, eV": 4.46}, {"from": "B", "to": "D", "in which": "an atom of Ti moves 2.9 Å", "top, eV": 3.83}, {"from": "D", "to": "E", "in which": "an atom of Ti moves 2.93 Å", "top, eV": 4.05}, {"from": "E", "to": "F", "in which": "the guest moves 2.91 Å", "top, eV": 4.32}, {"from": "F", "to": "G", "in which": "an atom of Ti moves 2.91 Å", "top, eV": 4.08}, {"from": "G", "to": "F", "in which": "an atom of Ti moves 2.91 Å", "top, eV": 4.08}, {"from": "F", "to": "E", "in which": "the guest moves 2.91 Å", "top, eV": 4.32}, {"from": "E", "to": "D", "in which": "an atom of Ti moves 2.93 Å", "top, eV": 4.05}, {"from": "D", "to": "B", "in which": "an atom of Ti moves 2.9 Å", "top, eV": 3.83}]}, "run_times": ["r²SCAN relaxation of the perfect supercell, in our DFT code (128 atoms): 63 s on 16 vCPUs (AMD EPYC).", "r²SCAN single points at the full cutoff, on the fine mesh with a search for lower electronic states, and on the coarse mesh, in our DFT code, 2 runs (127 to 128 atoms): 909 to 1,407 s each on 16 vCPUs (AMD EPYC).", "single points in PBEsol, RPBE, optB86b-vdW, in our DFT code, 2 runs (127 to 128 atoms): 143 to 156 s each on 8 vCPUs (AMD EPYC).", "relaxations of a reference crystal or molecule in each functional, in our DFT code, 10 runs (2 to 8 atoms): 5 to 119 s each on 8 vCPUs (AMD EPYC).", "a search for forms and paths with the learned potential PET-OMat-S 1.0, which only proposes structures (127 atoms): 667 s on 8 vCPUs (Intel Xeon).", "a stretch of the search for the lowest path, which is many r²SCAN relaxations and elastic bands, in our DFT code (127 atoms): 341 s on one H100.", "r²SCAN single points at the full cutoff, on the fine mesh with a search for lower electronic states, and on the coarse mesh, in our DFT code, 8 runs (127 to 128 atoms): 40 to 48 s each on one H100.", "single points in PBEsol, RPBE, optB86b-vdW, in our DFT code, 2 runs (127 to 128 atoms): 10 to 38 s each on one H100.", "a search for single sites' forms with the learned potential PET-OMat-S 1.0, which only proposes structures, 2 runs (127 to 128 atoms): 42 to 212 s each on 4 vCPUs (Intel Xeon).", "r²SCAN relaxations of one site, in our DFT code, 2 runs (127 to 128 atoms): 82 to 420 s each on 8 vCPUs (AMD EPYC, AMD EPYC 9755)."]}